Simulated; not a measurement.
{"series": "on bare Pd(111): TiL₄ dissociates at its bond to L", "what_changes": "the ligand L", "about": "These values are gathered from the members' own records, and the series may have further members that aren't given here. A pair of members is compared in the methods that have both. The methods disagree on it if two put it in opposite orders, each by more than any stated margin, and it's otherwise too close to tell if one is within that margin. Signs are counted likewise. A percentage is null where the mean size is within the margin. Agreement between methods doesn't show that they're right.", "quantities": [{"quantity": "the barrier from the lowest earlier minimum on the surface to the saddle, in eV", "methods_and_checks": ["Plane-wave PAW DFT on slabs in the DFT code, with no zero-point terms. A learned potential proposed the structures, r²SCAN+rVV10 converged them, and any other method is a single point on those. This sort of step missed our check against measurements. Against 10 barriers from the gas to the dissociation of H₂, CH₄ and NH₃ on elemental metals, derived from experiments, r²SCAN+rVV10 was off by 0.34 eV on average (55% of their mean size), and too low in 9. Of 24 differences over 0.3 eV between those cases, r²SCAN+rVV10 had the right sign in 24, and was off by 0.26 eV (35%) on average. Most of the references are for a rigid face, where ours relaxes. That of H₂ on Ru is on the way in from the gas, where ours is a later saddle. No precursor was checked. The methods' agreement is therefore also counted without them."], "members": [{"member": "Cl", "note": "Its own record lists a doubt.", "r²SCAN+rVV10": 0.13, "rev-vdW-DF2": 0.14, "RPBE": 0.18}, {"member": "NMe₂", "note": "Its own record lists a doubt. Its saddle is very loose, or another motion's.", "r²SCAN+rVV10": 0.76, "rev-vdW-DF2": 0.73, "RPBE": 0.71}], "agreement": {"margin": 0.03, "rev-vdW-DF2 against r²SCAN+rVV10": {"on_each_member's_sign": {"agree": 2, "disagree": 0}, "on_each_pair's_order": {"agree": 1, "disagree": 0}, "mean_difference": -0.01, "mean_absolute_difference_as_percent_of_the_mean_size": 4.5, "mean_absolute_difference_in_changes_between_members_as_percent_of_their_mean_size": 6.3}, "RPBE against r²SCAN+rVV10": {"on_each_member's_sign": {"agree": 2, "disagree": 0}, "on_each_pair's_order": {"agree": 1, "disagree": 0}, "mean_difference": 0.0, "mean_absolute_difference_as_percent_of_the_mean_size": 11.2, "mean_absolute_difference_in_changes_between_members_as_percent_of_their_mean_size": 15.9}}}, {"quantity": "the largest rise on the whole way from the reactants to the products, any desorption included, in eV", "methods_and_checks": ["Plane-wave PAW DFT on slabs in the DFT code, with no zero-point terms. A learned potential proposed the structures, r²SCAN+rVV10 converged them, and any other method is a single point on those. This sort of step missed our check against measurements. Against 10 barriers from the gas to the dissociation of H₂, CH₄ and NH₃ on elemental metals, derived from experiments, r²SCAN+rVV10 was off by 0.34 eV on average (55% of their mean size), and too low in 9. Of 24 differences over 0.3 eV between those cases, r²SCAN+rVV10 had the right sign in 24, and was off by 0.26 eV (35%) on average. Most of the references are for a rigid face, where ours relaxes. That of H₂ on Ru is on the way in from the gas, where ours is a later saddle. No precursor was checked. The methods' agreement is therefore also counted without them."], "members": [{"member": "Cl", "note": "Its own record lists a doubt.", "r²SCAN+rVV10": 0.13, "rev-vdW-DF2": 0.14, "RPBE": 0.5}, {"member": "NMe₂", "note": "Its own record lists a doubt. Its saddle is very loose, or another motion's.", "r²SCAN+rVV10": 0.76, "rev-vdW-DF2": 0.73, "RPBE": 1.72}], "agreement": {"margin": 0.03, "rev-vdW-DF2 against r²SCAN+rVV10": {"on_each_member's_sign": {"agree": 2, "disagree": 0}, "on_each_pair's_order": {"agree": 1, "disagree": 0}, "mean_difference": -0.01, "mean_absolute_difference_as_percent_of_the_mean_size": 4.5, "mean_absolute_difference_in_changes_between_members_as_percent_of_their_mean_size": 6.3}, "RPBE against r²SCAN+rVV10": {"on_each_member's_sign": {"agree": 2, "disagree": 0}, "on_each_pair's_order": {"agree": 1, "disagree": 0}, "mean_difference": 0.665, "mean_absolute_difference_as_percent_of_the_mean_size": 149.4, "mean_absolute_difference_in_changes_between_members_as_percent_of_their_mean_size": 93.7}}}, {"quantity": "the saddle's energy from the gas, in eV", "methods_and_checks": ["Plane-wave PAW DFT on slabs in the DFT code, with no zero-point terms. A learned potential proposed the structures, r²SCAN+rVV10 converged them, and any other method is a single point on those. This sort of step missed our check against measurements. Against 10 barriers from the gas to the dissociation of H₂, CH₄ and NH₃ on elemental metals, derived from experiments, r²SCAN+rVV10 was off by 0.34 eV on average (55% of their mean size), and too low in 9. Of 24 differences over 0.3 eV between those cases, r²SCAN+rVV10 had the right sign in 24, and was off by 0.26 eV (35%) on average. Most of the references are for a rigid face, where ours relaxes. That of H₂ on Ru is on the way in from the gas, where ours is a later saddle. No precursor was checked. The methods' agreement is therefore also counted without them."], "members": [{"member": "Cl", "note": "Its own record lists a doubt.", "r²SCAN+rVV10": -2.05, "rev-vdW-DF2": -1.49, "RPBE": 0.5}, {"member": "NMe₂", "note": "Its own record lists a doubt. Its saddle is very loose, or another motion's.", "r²SCAN+rVV10": -2.29, "rev-vdW-DF2": -1.76, "RPBE": 1.65}], "agreement": {"margin": 0.03, "rev-vdW-DF2 against r²SCAN+rVV10": {"on_each_member's_sign": {"agree": 2, "disagree": 0}, "on_each_pair's_order": {"agree": 1, "disagree": 0}, "mean_difference": 0.545, "mean_absolute_difference_as_percent_of_the_mean_size": 25.1, "mean_absolute_difference_in_changes_between_members_as_percent_of_their_mean_size": 12.5}, "RPBE against r²SCAN+rVV10": {"on_each_member's_sign": {"agree": 0, "disagree": 2}, "on_each_pair's_order": {"agree": 0, "disagree": 1}, "mean_difference": 3.25, "mean_absolute_difference_as_percent_of_the_mean_size": 149.5, "mean_absolute_difference_in_changes_between_members_as_percent_of_their_mean_size": 579.2}}}, {"quantity": "the adsorption energy, in eV", "methods_and_checks": ["Plane-wave PAW DFT on slabs in the DFT code, with no zero-point terms. A learned potential proposed the structures, r²SCAN+rVV10 converged them, and any other method is a single point on those. This sort of step missed our check against measurements. Against 10 barriers from the gas to the dissociation of H₂, CH₄ and NH₃ on elemental metals, derived from experiments, r²SCAN+rVV10 was off by 0.34 eV on average (55% of their mean size), and too low in 9. Of 24 differences over 0.3 eV between those cases, r²SCAN+rVV10 had the right sign in 24, and was off by 0.26 eV (35%) on average. Most of the references are for a rigid face, where ours relaxes. That of H₂ on Ru is on the way in from the gas, where ours is a later saddle. No precursor was checked. The methods' agreement is therefore also counted without them."], "members": [{"member": "Cl", "note": "Its own record lists a doubt.", "r²SCAN+rVV10": -2.18, "rev-vdW-DF2": -1.63, "RPBE": 0.32}, {"member": "NMe₂", "note": "Its own record lists a doubt.", "r²SCAN+rVV10": -3.05, "rev-vdW-DF2": -2.49, "RPBE": 0.95}], "agreement": {"margin": 0.03, "rev-vdW-DF2 against r²SCAN+rVV10": {"on_each_member's_sign": {"agree": 2, "disagree": 0}, "on_each_pair's_order": {"agree": 1, "disagree": 0}, "mean_difference": 0.555, "mean_absolute_difference_as_percent_of_the_mean_size": 21.2, "mean_absolute_difference_in_changes_between_members_as_percent_of_their_mean_size": 1.1}, "RPBE against r²SCAN+rVV10": {"on_each_member's_sign": {"agree": 0, "disagree": 2}, "on_each_pair's_order": {"agree": 0, "disagree": 1}, "mean_difference": 3.25, "mean_absolute_difference_as_percent_of_the_mean_size": 124.3, "mean_absolute_difference_in_changes_between_members_as_percent_of_their_mean_size": 172.4}}}, {"quantity": "the reaction energy, in eV", "methods_and_checks": ["Plane-wave PAW DFT on slabs in the DFT code, with no zero-point terms. A learned potential proposed the structures, r²SCAN+rVV10 converged them, and any other method is a single point on those. This sort of step missed our check against measurements. Against 10 barriers from the gas to the dissociation of H₂, CH₄ and NH₃ on elemental metals, derived from experiments, r²SCAN+rVV10 was off by 0.34 eV on average (55% of their mean size), and too low in 9. Of 24 differences over 0.3 eV between those cases, r²SCAN+rVV10 had the right sign in 24, and was off by 0.26 eV (35%) on average. Most of the references are for a rigid face, where ours relaxes. That of H₂ on Ru is on the way in from the gas, where ours is a later saddle. No precursor was checked. The methods' agreement is therefore also counted without them."], "members": [{"member": "Cl", "note": "Its own record lists a doubt.", "r²SCAN+rVV10": -2.41, "rev-vdW-DF2": -1.89, "RPBE": 0.08}, {"member": "NMe₂", "note": "Its own record lists a doubt.", "r²SCAN+rVV10": -2.9, "rev-vdW-DF2": -2.38, "RPBE": 1.18}], "agreement": {"margin": 0.03, "rev-vdW-DF2 against r²SCAN+rVV10": {"on_each_member's_sign": {"agree": 2, "disagree": 0}, "on_each_pair's_order": {"agree": 1, "disagree": 0}, "mean_difference": 0.52, "mean_absolute_difference_as_percent_of_the_mean_size": 19.6, "mean_absolute_difference_in_changes_between_members_as_percent_of_their_mean_size": 0.0}, "RPBE against r²SCAN+rVV10": {"on_each_member's_sign": {"agree": 0, "disagree": 2}, "on_each_pair's_order": {"agree": 0, "disagree": 1}, "mean_difference": 3.29, "mean_absolute_difference_as_percent_of_the_mean_size": 123.7, "mean_absolute_difference_in_changes_between_members_as_percent_of_their_mean_size": 324.5}}}]}